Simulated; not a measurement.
{"formula": "Bi4SnS7", "space_group": "P2_1/m", "property": "effective masses", "method": {"name": "r²SCAN+rVV10 without spin–orbit coupling or phonons, as the bare bands' conductivity masses, averaged over each edge's carriers at 300 K", "program": "The DFT code and BoltzTraP2 26.3.1", "known_error": "Without spin–orbit coupling, masses in compounds of Tl, Pb, Bi, Po or At can be far off, and in our tests on two lead chalcogenides were about four times the measured ones or more."}, "notes": ["The layers lie in the ab plane.", "A carrier's mass is the harmonic mean over directions.", "The distance to the next band is the least at one k-point, among the states within 0.1 eV of the edge.", "Spin–orbit coupling on its heavy atoms can change the masses markedly.", "Coordinates of k are in the reciprocal axes of the conventional cell.", "The remaining notes are on the crystal's structure and ground state.", "The ground state's two gaps alone don't show whether spin–orbit coupling has inverted the bands.", "Without spin–orbit coupling, the gap in r²SCAN+rVV10 of a compound of Pb, Bi or Po can be far wider than the real one, as it is in PbTe and Bi₂Te₃.", "With spin–orbit coupling a gap in r²SCAN+rVV10 is usually too narrow, unless the bands are inverted, so it needn't be nearer the real one than the gap without."], "structure": {"cell": {"a": 11.091, "b": 4.001, "c": 14.211, "beta": 104.75}, "sites": [["Bi", "2e", 0.0599, 0.25, 0.1145], ["Bi", "2e", 0.3306, 0.25, 0.5128], ["Bi", "2e", 0.3381, 0.25, 0.9486], ["Bi", "2e", 0.921, 0.25, 0.3683], ["Sn", "2e", 0.6111, 0.25, 0.7754], ["S", "2e", 0.0547, 0.25, 0.8218], ["S", "2e", 0.2396, 0.25, 0.2657], ["S", "2e", 0.252, 0.25, 0.6781], ["S", "2e", 0.5255, 0.25, 0.3992], ["S", "2e", 0.5179, 0.25, 0.1122], ["S", "2e", 0.7676, 0.25, 0.9565], ["S", "2e", 0.8853, 0.25, 0.5415]], "relaxed_in": "r²SCAN+rVV10", "starting_structure": "a guess, made by putting other elements into another crystal's structure, and relaxing or resizing it with learned potentials"}, "values": {"electron_mass_mₑ": 0.38, "electron_masses_by_direction_mₑ": {"along b": 0.18, "at 20° from a": 0.51, "at 8° from [101]": 2.3}, "electron_mass_within_layers_mₑ": 0.28, "electron_density_of_states_mass_mₑ": 0.81, "effective_density_of_conduction_states_at_300_K_per_cm3": 1.8e+19, "conduction_bottom_at": "near k = (0.39, 0, −0.23)", "distance_to_the_next_conduction_band_eV": 0.27, "hole_mass_mₑ": 0.69, "hole_masses_by_direction_mₑ": {"along b": 0.57, "at 16° from the normal to the bc plane": 0.65, "at 16° from c": 0.96}, "hole_mass_within_layers_mₑ": 0.63, "hole_density_of_states_mass_mₑ": 0.65, "effective_density_of_valence_states_at_300_K_per_cm3": 1.3e+19, "valence_top_at": "Γ", "distance_to_the_next_valence_band_eV": 0.33}, "ground_state": {"method": "r²SCAN+rVV10", "program": "dft", "energy_above_hull_meV_per_atom": 26, "magnetic_order": "none"}, "run_times": {"this_property": ["r²SCAN+rVV10 single point with band energies, 7 runs (24 atoms, 42 k-points): from 9 s (bands at 1 k-point) to 92 s (bands at 320 k-points) on 16 vCPUs, summing to 5.5 min.", "BoltzTraP2, band interpolation and Boltzmann transport (24 atoms, 4 bands, 626 irreducible k-points): 11 s on 4 vCPUs (AMD EPYC).", "Together these used 90 vCPU-minutes."]}}